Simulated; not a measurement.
{"formula": "Nd2Sb", "space_group": "I4/mmm", "property": "optical response and colour of a metal", "method": {"name": "r²SCAN+rVV10", "program": "our DFT code", "known_error": "In our tests on 21 metals, its reflectance near 633 nm missed the measured one by 4 percentage points in the median, but by 19 to 28 in copper, TiN and AuAl₂, and in an earlier test by 38 in VN."}, "notes": ["The spectrum is that of independent particles, without local fields or spin–orbit coupling. The free electrons' damping isn't calculated, but taken as 0.1 eV. The transitions between bands are smeared by 0.1 eV, and their lifetimes, which would smooth peaks and dips, are left out.", "The 4f electrons of Nd are held in the core, so every transition from or to them is missing.", "The remaining notes are on the crystal's structure and ground state.", "Nd is calculated as trivalent, with its 4f electrons held in the core, so their moment and levels are left out. Its PAW file is pslibrary's, regenerated with an added f projector that was set by agreement with VASP.", "The ground state's values with spin–orbit coupling are our DFT code's without it, plus the changes that VASP finds in r²SCAN, since our DFT code can't add it with our PAW files that hold 4f electrons in the core."], "caution": "Some of these results are doubtful; see the notes after them.", "values": {"unscreened_plasma_energy_of_free_electrons_eV": null, "reflectance_percent": null, "colour_CIELAB": null}, "structure": {"cell": {"a": 4.538, "c": 17.75}, "sites": [["Nd", "4c", 0, 0.5, 0], ["Nd", "4e", 0, 0, 0.18], ["Sb", "4e", 0, 0, 0.3621]], "relaxed_in": "r²SCAN+rVV10", "starting_structure": "a measured one from the Crystallography Open Database"}, "ground_state": {"method": "r²SCAN+rVV10", "program": "our DFT code", "energy_above_hull_meV_per_atom": 0, "magnetic_order_without_4f_moments": "ferromagnetic"}, "notes_on_the_results": {"notes": ["Our DFT code's run for the spectrum lost most of the crystal's weak moments, so these figures aren't those of its magnetic state. They aren't given as values.", "The free electrons' plasma energy is 3.03 eV (3.4 across c and 2.1 along c). The plasmon is given for light polarised across c, where the crystal conducts best. That polarisation's ε₁ first rises through zero at 1.86 eV, but with an ε₂ of 9.9 that is too damped to count as a plasmon. The lowest zero that is sharp, or has little loss, is the plasmon at 13.91 eV.", "The transitions between bands give a mean ε₂ of 44 at 0.5 eV, 20 at 1 eV, 12 at 2 eV, 10 at 3 eV and 11 at 5 eV. Up to 8 eV, it has local peaks of 14 at 2.4 eV and 12 at 4.8 eV. For light polarised across c, their ε₂ is already over 1 at 0.3 eV, the lowest energy that is looked at, so no onset is given. A clear window, in which it stays under 1 just above the plasmon, is looked for only where the plasmon lies under 5 eV.", "At 633 nm (1.96 eV) the mean ε is 6.1 + 11i, which carries no surface plasmon at this wavelength, so that the quality −ε₁/ε₂ counts as 0, and a flat surface reflects 41%, as a mean over polarisations. By axis it reflects 39% across c and 44% along c, a contrast of 4 points by the unrounded values.", "It reflects 42% at 450 nm, 42% at 550 nm and 41% at 650 nm. In daylight that is a lightness L* of 71, with a* = −2 (red is positive and green negative) and b* = 0 (yellow is positive and blue negative), for a chroma of 2.", "An opaque piece absorbs 52% of sunlight (AM1.5G), and a free film 10 nm thick, with its ε averaged over directions, would pass 33% of daylight.", "A sphere of it in water, far smaller than the wavelength, has a cross-section for absorption, in μm² for each μm³, of 17 from 400 to 700 nm and 7.8 from 700 to 1350 nm, as means over photon energy. It has no strong, clear peak between 0.5 and 5 eV, but rises to 46 by 5 eV. The sphere's plasmon needs ε₁ near −3.5 and a small ε₂.", "From 800 to 2500 nm the transitions between bands give a mean ε₂ of 22. Within that range their ε₂ is 44 at 0.5 eV, 28 at 0.75 eV, 20 at 1 eV, 15 at 1.25 eV and 15 at 1.5 eV.", "From 0.63 eV to 1.85 eV, ε₁ is negative for one polarisation and positive for another, and that is the widest of several such stretches. But to count as hyperbolic it has to be larger in size than ε₂ in both, and no such range is 0.05 eV wide. Within that stretch it comes nearest at 0.84 eV, where ε is −17 + 29i across c and 8.3 + 17i along c.", "The remaining notes are on the crystal's structure and ground state.", "DFT often gives a metal weak moments, outside its 4f shells, that the real one lacks, so this one's may not be real."]}, "run_times": {"this_property": ["Our DFT code, r²SCAN+rVV10 single point with independent-particle optics (6 atoms, 512 k-points, 70 empty bands, spin-polarised): 5.8 min on 16 vCPUs (AMD EPYC)."]}}